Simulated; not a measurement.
{"formula": "K2SnBr6", "space_group": "P4/mnc", "property": "electronic permittivity and Born charges", "method": {"name": "HSE06 perturbation theory, with the ions held, on the structure from r²SCAN+rVV10", "program": "dft", "known_error": "In our tests of HSE06 on 19 crystals without moments, the electronic permittivity was typically 2% from the measured one, and at worst 35% too low."}, "notes": ["The indices and the reflectance, at normal incidence, hold well below the gap and above the vibrations, and the polarisability is by Clausius and Mossotti's relation. A single permittivity is a mean over directions, and the single index and the reflectance follow from the mean electronic permittivity. The principal indices are listed lowest first, and the birefringence is their spread.", "Tensors have x along a and y in the plane of a and b, and a Born tensor is that of the atom at its site's listed position, with a row for each direction of the field. An element's sites are numbered in the structure's order.", "The structure's stability wasn't tested in HSE06.", "The values leave out spin–orbit coupling.", "The remaining notes are on the crystal's structure and ground state.", "The gap of a halide in r²SCAN+rVV10 is typically 25 to 35% too narrow, by our tests."], "caution": "Some of these results are doubtful; see the notes after them.", "values": {"electronic_permittivity": 3.33, "refractive_index": 1.83, "principal_refractive_indices": [1.807, 1.835, 1.835], "birefringence": 0.027, "reflectance_below_the_gap": 0.085, "electronic_polarisability_Å3_per_formula_unit": 29.8, "electronic_permittivity_tensor": [[3.37, 0, 0], [0, 3.37, 0], [0, 0, 3.27]], "born_charges_e": [{"site": "K", "mean": 1.27, "tensor": [[1.24, -0.08, 0], [-0.08, 1.24, 0], [0, 0, 1.33]]}, {"site": "Sn", "mean": 3.66, "tensor": [[3.66, 0.07, 0], [-0.07, 3.66, 0], [0, 0, 3.66]]}, {"site": "Br1", "mean": -1.04, "tensor": [[-0.77, -0.01, 0], [0.01, -0.77, 0], [0, 0, -1.57]]}, {"site": "Br2", "mean": -1.03, "tensor": [[-1.05, -0.41, 0], [-0.32, -1.26, 0], [0, 0, -0.79]]}]}, "structure": {"cell": {"a": 7.227, "c": 10.944}, "sites": [["K", "4d", 0, 0.5, 0.25], ["Sn", "2a", 0, 0, 0], ["Br", "4e", 0, 0, 0.2406], ["Br", "8h", 0.1988, 0.3016, 0]], "relaxed_in": "r²SCAN+rVV10", "starting_structure": "a calculated one from the Open Quantum Materials Database"}, "ground_state": {"method": "r²SCAN+rVV10", "program": "dft", "energy_above_hull_meV_per_atom": 0, "magnetic_order": "none"}, "notes_on_the_results": {"notes": ["Those differ slightly, which adds to the error of any difference between the runs, and can by itself fail a check.", "The field's k-mesh was a little too coarse. So HSE06's response is corrected by two thirds of the change that r²SCAN shows from that mesh to a converged one, since HSE06's electronic permittivity changed by about that share in our tests. Uncorrected, the mean electronic permittivity is 3.27."]}, "run_times": {"this_property": ["HSE06 single point (18 atoms, 8 k-points): 14 s on 16 vCPUs (AMD EPYC).", "HSE06 DFPT permittivity and Born charges with their ground state (18 atoms, 8 k-points): 7.4 min on 32 vCPUs (AMD EPYC).", "r²SCAN DFPT permittivity and Born charges with their ground state (18 atoms, 8 k-points): 2.2 min on 4 vCPUs (AMD EPYC).", "r²SCAN DFPT permittivity and Born charges with their ground state (18 atoms, 36 k-points, further k-points of its own for the field's response): 26 s on 16 vCPUs (AMD EPYC).", "Together these used 4.3 vCPU-hours."]}}